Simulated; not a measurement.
{"formula": "CdZnS2", "space_group": "Pmn2_1", "property": "piezoelectric response", "method": {"name": "r²SCAN, from the Berry phases and stresses of strained cells, the Born charges and the vibrations at Γ, at 0 K", "program": "dft", "known_error": "In our tests of r²SCAN on three crystals like wurtzite, d₃₃ was 2 to 20% from the measured one, and a soft crystal's coefficients, or those whose electrons' and atoms' parts largely cancel, can be much further off."}, "notes": ["The coefficients are the independent ones of one domain, in Voigt's notation, with x along a and y in the plane of a and b. e is for a held strain, and d for a free crystal. Both change sign in the inverted crystal.", "The remaining notes are on the crystal's structure and ground state.", "The gap in r²SCAN is typically 20 to 30% too narrow, by our tests."], "structure": {"cell": {"a": 3.956, "b": 6.984, "c": 6.455}, "sites": [["Cd", "2a", 0, 0.0945, 0], ["Zn", "2a", 0, 0.4223, 0.4976], ["S", "2a", 0, 0.1053, 0.608], ["S", "2a", 0, 0.4367, 0.1322]], "relaxed_in": "r²SCAN", "starting_structure": "a calculated one from the Alexandria database"}, "values": {"largest_longitudinal_e_C_per_m2": 0.41, "largest_longitudinal_d_pC_per_N": 6.1, "largest_shear_d_pC_per_N": 9.0, "size_of_hydrostatic_d_pC_per_N": 0.2, "largest_longitudinal_g_mV_m_per_N": 71.7, "largest_thickness_coupling_k2_percent": 1.8, "largest_shear_thickness_coupling_k2_percent": 3.0, "largest_clamped_film_e31f_C_per_m2": 0.39, "largest_harvesting_figure_GPa": 1.8, "e_C_per_m2": {"e15": 0.14, "e24": 0.16, "e31": 0.18, "e32": 0.21, "e33": -0.41}, "d_pC_per_N": {"d15": 6.7, "d24": 7.6, "d31": 2.6, "d32": 3.3, "d33": -6.1}, "elastic_constants_GPa": {"C11": 99.0, "C12": 55.9, "C13": 43.4, "C22": 109, "C23": 47.2, "C33": 111, "C44": 21.6, "C55": 20.4, "C66": 23.2}}, "ground_state": {"method": "r²SCAN", "program": "dft", "energy_above_hull_meV_per_atom": 21, "magnetic_order": "none"}, "notes_on_the_results": {"notes": ["The longitudinal e is largest in size along c, at −0.41 C/m². Of that, +0.69 comes from the electrons with the atoms held, and −1.10 from the atoms' shifts, to which the vibration at 241 cm⁻¹ (74% S, 13% Zn and 13% Cd, by kinetic energy) gives −1.02.", "A plate's most nearly longitudinal thickness vibration has a coupling k² of up to 1.8%, with the plate's normal along c. Along it, the static permittivity with the cell held is 9.2, and the stiffness against stretching is 111 GPa. A shear thickness vibration's k² is up to 3.0%, with the normal along (x, y, z) = (0.00, 0.53, 0.85). Its motion is along (x, y, z) = (0.00, 0.88, −0.47), with an e of 0.27 C/m² in size and a stiffness at zero field of 29.2 GPa. The static permittivity along that normal is 9.1.", "In a film that its substrate holds in the plane, the transverse coefficient e₃₁,f, which is the charge on its faces for a stretch in the plane, is up to 0.39 C/m² in size, with the film's normal along c. With that normal, e₃₁,f is +0.39 C/m² for a stretch along (x, y, z) = (0.00, 1.00, 0.00), against +0.34 for one across that. Of the +0.39, −0.63 comes from the electrons with the atoms held, and +1.02 from the atoms' shifts, to which the vibration at 241 cm⁻¹ (74% S, 13% Zn and 13% Cd, by kinetic energy) gives +0.91. The harvesting figure e₃₁,f²/ε is up to 1.8 GPa, with the normal along c, where the film's relative permittivity is 9.4.", "In size, the largest longitudinal d is 6.1 pC/N, along c. The largest voltage coefficient g of a plate with electrodes on its faces, which is d over the free crystal's permittivity, both along its normal, is 71.7 mV m/N, along c. The largest shear coefficient of any cut is 9.0 pC/N in size, with the field along (x, y, z) = (0.00, 0.51, 0.86), and the shear in a plane that contains the field. The hydrostatic coefficient, which is the polarisation that an equal pressure on all sides gives, is 0.2 pC/N in size. For a field along the polar axis, in whichever sense gives the larger result, the least of the three principal strain coefficients is −3.3 pC/N.", "The remaining notes are on the crystal's structure and ground state.", "Another structure of this formula, one built by analogy in space group I-42d, lies 13 meV per atom below the crystal."]}, "run_times": {"this_property": ["r²SCAN DFPT Γ-point phonons, permittivity and Born charges with their ground state (8 atoms, 90 k-points, further k-points of its own for the field's response): 23 s on 16 vCPUs (AMD EPYC).", "r²SCAN single point with Berry-phase polarisation, 7 runs (8 atoms, 225 k-points): 24 to 43 s each on 4 vCPUs (Intel Xeon), summing to 3.3 min.", "Together these used 19 vCPU-minutes."]}}